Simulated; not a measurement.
{"formula": "CeAuAl", "space_group": "Pnma", "property": "electric field gradients and quadrupole couplings", "method": {"name": "r²SCAN", "program": "dft", "known_error": "These runs use the DFT code's usual PAW data, as the ground state did."}, "notes": ["The gradients are for atoms at rest. Vzz is the tensor's principal value of largest size. A coupling is the size of eQVzz/h, for the isotope's tabulated quadrupole moment Q (Stone, IAEA, INDC(NDS)-0833, 2021).", "Spin–orbit coupling is left out, which can move the gradients at and beside Ce and Au. In our tests it moved some heavy elements' by next to nothing, and Bi's in Bi₂Se₃ by over half.", "The gradients are those of the magnetic state, whose order, uneven filling of the orbitals or slight distortion can give a site a gradient or an asymmetry that the structure's symmetry forbids. Where it makes a site's atoms differ, the largest is given. An NQR line leaves out the hyperfine field of that order, which would split it.", "The remaining notes are on the crystal's structure and ground state.", "r²SCAN leaves the 4f electron of trivalent Ce at the Fermi level, which can make an insulator a metal. A partly filled 4f shell has several states in r²SCAN, and a calculation can end in one that is up to 0.1 eV per atom above the lowest.", "r²SCAN can give a metal moments that are too large, or that the real one lacks, and can choose the wrong order."], "caution": "Some of these results are doubtful; see the notes after them.", "structure": {"cell": {"a": 7.574, "b": 4.596, "c": 7.733}, "sites": [["Ce", "4c", 0.0099, 0.25, 0.1954], ["Au", "4c", 0.2978, 0.25, 0.9084], ["Al", "4c", 0.172, 0.25, 0.5815]], "relaxed_in": "r²SCAN", "starting_structure": "a calculated one from the Materials Project"}, "values": {"sites": {"Ce": {"Vzz_1e21_V_per_m2": null}, "Au": {"Vzz_1e21_V_per_m2": 12.8, "asymmetry": 0.54, "Vzz_axis": "at 81° to its shortest bond (to Al)", "isotope": "197Au", "quadrupole_coupling_size_MHz": 169, "highest_NQR_line_MHz": 88.7}, "Al": {"Vzz_1e21_V_per_m2": 1.24, "asymmetry": 0.31, "isotope": "27Al", "quadrupole_coupling_size_MHz": 4.4, "highest_NQR_line_MHz": 1.3}}}, "ground_state": {"method": "r²SCAN", "program": "dft", "energy_above_hull_meV_per_atom": 0, "magnetic_order": "ferromagnetic", "kind_of_order_is_decided_in_this_method": false}, "notes_on_the_results": {"notes": ["In 10²¹ V/m², Vzz comes out as +6.66 (asymmetry 0.09) at Ce. That isn't given as a value, since the f shell may be partly filled, and this calculation can't be relied on for which of its orbitals are filled.", "By Löwdin's projections in the DFT code, Au's d orbitals hold 9.50 electrons, and dxy + dx²−y² − (dxz + dyz)/2 − dz² is 0.00, with z along the axis of Vzz. These counts move charge from anions to cations, so they compare only between sites with like neighbours, and to about 0.03 electron. A positive imbalance makes Vzz more positive, but uneven p orbitals, which aren't counted, often outweigh it.", "The gradient at Au is less sure than the known error says. Those of linear gold(I) were 11 to 38% too small, and those of square-planar gold(III) up to 1.9 mm/s off, most of all where the measured one is near zero.", "At Al, a coarser mesh of k-points may change the gradient by up to a quarter, or by 0.04 × 10²¹ V/m² where it is small.", "The remaining notes are on the crystal's structure and ground state.", "Learned potentials relaxed some other structures of this formula and put them higher, and DFT didn't calculate them, so one may still be lower.", "The magnetic order is undecided, since the lowest states are too close to rank with confidence."]}, "run_times": {"this_property": ["r²SCAN single point with electric field gradients (12 atoms, 686 k-points, spin-polarised): 2.9 min on 16 vCPUs (Intel Xeon).", "r²SCAN single point with electric field gradients on a coarser k-mesh as a check (12 atoms, 320 k-points, spin-polarised): 2.2 min on 4 vCPUs (Intel Xeon).", "r²SCAN single point (12 atoms, 384 k-points, spin-polarised): 2.4 min on 16 vCPUs (AMD EPYC).", "Together these used 93 vCPU-minutes."]}}